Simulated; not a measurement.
{"formula": "Ti6Pd5Al", "space_group": "Immm", "property": "magnetic moments under pressure", "method": {"name": "r²SCAN, from cells of slightly less and more volume with the shape and atoms relaxed, at 0 K", "program": "dft", "known_error": "In our tests of r²SCAN on three strongly magnetic metals, the net moment's fall with pressure was within 12% of the measured one in two of them, but three times too small in YFe₂, and in 29 crystals whose d ln m/d ln V was 1 or more, another meta-GGA found no magnetic order in half, and typically differed by a factor of two in the rest."}, "notes": ["The remaining notes are on the crystal's structure and ground state.", "r²SCAN can give a metal moments that are too large, or that the real one lacks, and can choose the wrong order."], "structure": {"cell": {"a": 3.947, "b": 7.967, "c": 11.852}, "sites": [["Ti", "4g", 0, 0.2397, 0], ["Ti", "8l", 0, 0.2561, 0.3318], ["Pd", "2b", 0, 0.5, 0.5], ["Pd", "4i", 0, 0, 0.1714], ["Pd", "4j", 0.5, 0, 0.3423], ["Al", "2c", 0.5, 0.5, 0]], "relaxed_in": "r²SCAN", "starting_structure": "a calculated one from the Alexandria database"}, "values": {"log_moment_slope_with_log_volume": 1.0, "hydrostatic_bulk_modulus_GPa": 153}, "ground_state": {"method": "r²SCAN", "program": "dft", "energy_above_hull_meV_per_atom": 42, "magnetic_order": "antiferromagnetic"}, "notes_on_the_results": {"notes": ["With 2% less and more volume (steps of 0.02 in ln V), and the shape and atoms relaxed, in the same magnetic order, the pressure changes by +3.20 and −2.92 GPa, which is a bulk modulus of 153 GPa. Each 1% of volume changes a by 0.37%, b by 0.25% and c by 0.38%.", "The integral of the spin density's size, which is 0.43 μB per atom, changes by −1.95% when squeezed and by +2.07% when stretched, so d ln m/d ln V is 1.00."]}, "run_times": {"this_property": ["r²SCAN relaxation in a fixed cell, 6 runs (24 atoms, 270 k-points, spin-polarised): from 64 s to 5.4 min (both of those: 4 steps) on 16 vCPUs, summing to 16 min."]}}